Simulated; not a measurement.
{"formula": "K2Sn2O3", "space_group": "I2_13", "property": "phonon spectrum", "method": {"name": "harmonic phonons by finite displacements in r²SCAN", "program": "The DFT code for the forces and phonopy 4.13 for the interpolation, with our own scripts for the force constants and sums", "known_error": "In our tests of r²SCAN on insulators without moments, the highest optical frequency at Γ, without any longitudinal shift, was typically 1.3% from the measured one (91 crystals) and the entropy at 298 K 1.2% (62), with nine in ten within about 6 and 4%, but one soft polar mode was 30% too low."}, "notes": ["The force constants are from frozen waves at 3 distinct wavevectors, on a superlattice that is at least 14 Å across.", "The LO–TO splitting is from Born charges and ε∞ found by perturbation theory with r²SCAN.", "The optical frequencies at Γ are without the shift of the longitudinal modes.", "The sums over the modes are given whether or not the crystal survives to each temperature, and leave out anharmonicity and thermal expansion.", "An instability between the calculated wavevectors could be missed, as could a weak one to a uniform strain.", "The Debye temperature is that of a Debye spectrum with the same mean frequency, and can lie far from the usual one, which rests on the sound waves.", "The dispersion's lines are in the reciprocal axes of the conventional cell, and run from Γ up to the wave that doubles the primitive cell. A point with * is interpolated, which is least sure for the lowest branches, and can make a real mode imaginary. At ζ = 0 the longitudinal modes have their shift for that direction.", "The values leave out spin–orbit coupling.", "The remaining notes are on the crystal's structure and ground state.", "The gap in r²SCAN is typically 20 to 30% too narrow, by our tests."], "structure": {"cell": {"a": 8.362}, "sites": [["K", "8a", 0.0093, 0.0093, 0.0093], ["Sn", "8a", 0.2449, 0.2449, 0.2449], ["O", "12b", 0.2668, 0, 0.25]], "relaxed_in": "r²SCAN", "starting_structure": "a calculated one from the Materials Project"}, "values": {"has_imaginary_modes": false, "highest_frequency_cm-1": 704, "optical_frequencies_at_gamma_cm-1": [79, 79, 79, 95, 95, 95, 114, 114, 114, 117, 117, 117, 128, 128, 128, 135, 135, 135, 183, 183, 186, 197, 197, 197, 208, 208, 208, 231, 231, 261, 290, 290, 290, 531, 531, 531, 657, 657, 657], "highest_longitudinal_frequency_at_gamma_cm-1": 701, "frequencies_at_zone_boundary_cm-1": {"N": [43, 46, 58, 68, 69, 76, 94, 111, 114, 116, 121, 122, 125, 127, 130, 131, 132, 133, 133, 147, 152, 155, 156, 181, 196, 198, 199, 203, 205, 210, 235, 246, 261, 280, 290, 299, 534, 538, 592, 625, 692, 698], "H": [52, 52, 61, 77, 77, 77, 112, 112, 112, 117, 117, 117, 119, 119, 120, 137, 137, 137, 151, 151, 151, 179, 179, 179, 189, 189, 200, 200, 200, 212, 236, 236, 236, 293, 293, 293, 527, 527, 629, 629, 629, 675]}, "dispersion_cm-1": {"(ζ, 0, 0)": {"ζ = 0": [0, 0, 0, 79, 79, 79, 95, 95, 95, 114, 114, 114, 117, 117, 117, 128, 128, 128, 135, 135, 147, 183, 183, 186, 197, 197, 202, 208, 208, 211, 231, 231, 261, 290, 290, 302, 531, 531, 581, 657, 657, 701], "ζ = 1/2*": [34, 44, 60, 63, 77, 80, 95, 100, 113, 114, 118, 121, 123, 125, 127, 129, 131, 136, 136, 147, 149, 158, 181, 183, 191, 198, 202, 204, 206, 208, 234, 235, 263, 275, 295, 301, 529, 535, 593, 632, 681, 687], "ζ = 1": [52, 52, 61, 77, 77, 77, 112, 112, 112, 117, 117, 117, 119, 119, 120, 137, 137, 137, 151, 151, 151, 179, 179, 179, 189, 189, 200, 200, 200, 212, 236, 236, 236, 293, 293, 293, 527, 527, 629, 629, 629, 675]}, "(ζ, ζ, 0)": {"ζ = 0": [0, 0, 0, 79, 79, 79, 95, 95, 95, 114, 114, 114, 117, 117, 117, 128, 128, 128, 135, 135, 147, 183, 183, 186, 197, 197, 202, 208, 208, 211, 231, 231, 261, 290, 290, 302, 531, 531, 581, 657, 657, 701], "ζ = 1/4*": [26, 29, 46, 68, 73, 78, 93, 104, 110, 115, 117, 117, 119, 121, 122, 129, 131, 135, 136, 139, 144, 168, 175, 183, 196, 200, 203, 205, 207, 210, 233, 236, 268, 275, 295, 300, 532, 535, 585, 638, 678, 701], "ζ = 1/2": [43, 46, 58, 68, 69, 76, 94, 111, 114, 116, 121, 122, 125, 127, 130, 131, 132, 133, 133, 147, 152, 155, 156, 181, 196, 198, 199, 203, 205, 210, 235, 246, 261, 280, 290, 299, 534, 538, 592, 625, 692, 698]}, "(ζ, ζ, ζ)": {"ζ = 0": [0, 0, 0, 79, 79, 79, 95, 95, 95, 114, 114, 114, 117, 117, 117, 128, 128, 128, 135, 135, 147, 183, 183, 186, 197, 197, 202, 208, 208, 211, 231, 231, 261, 290, 290, 302, 531, 531, 581, 657, 657, 701], "ζ = 1/2*": [52, 52, 63, 63, 64, 64, 108, 108, 120, 120, 120, 120, 125, 125, 129, 129, 133, 133, 148, 148, 150, 150, 156, 156, 193, 193, 205, 205, 207, 207, 243, 243, 280, 280, 287, 287, 540, 540, 606, 606, 703, 703], "ζ = 1": [52, 52, 61, 77, 77, 77, 112, 112, 112, 117, 117, 117, 119, 119, 120, 137, 137, 137, 151, 151, 151, 179, 179, 179, 189, 189, 200, 200, 200, 212, 236, 236, 236, 293, 293, 293, 527, 527, 629, 629, 629, 675]}}, "density_of_states": {"bin_width_cm-1": 40, "percent_of_modes": [2, 13, 13, 25, 11, 13, 5, 6, 0, 0, 0, 0, 0, 5, 2, 2, 1, 4]}, "mean_frequency_cm-1": 220, "mean_frequency_by_element_cm-1": {"K": 127, "Sn": 152, "O": 326}, "debye_temperature_of_the_mean_frequency_K": 421, "widest_gap_cm-1": 225, "branch_groups": [{"branches": 6, "range_cm-1": [0, 80], "kinetic_energy_percent": {"Sn": 73, "O": 15, "K": 11}}, {"branches": 24, "range_cm-1": [93, 212], "kinetic_energy_percent": {"K": 47, "O": 27, "Sn": 26}}, {"branches": 6, "range_cm-1": [231, 302], "kinetic_energy_percent": {"O": 83, "Sn": 15}}, {"branches": 2, "range_cm-1": [527, 540], "kinetic_energy_percent": {"O": 94}}, {"branches": 4, "range_cm-1": [581, 704], "kinetic_energy_percent": {"O": 95}}], "zero_point_energy_meV_per_atom": 40.8, "vibrational_free_energy_meV_per_atom": {"50 K": 40, "100 K": 36, "200 K": 18, "298 K": -10, "600 K": -136, "1000 K": -362}, "vibrational_entropy_J_per_K_mol_atoms": {"50 K": 3.6, "100 K": 11.0, "200 K": 23.1, "298 K": 31.5, "600 K": 47.7, "1000 K": 60.2}, "isochoric_heat_capacity_J_per_K_mol_atoms": {"50 K": 7.0, "100 K": 14.4, "200 K": 19.9, "298 K": 22.1, "600 K": 24.1, "1000 K": 24.6}, "isochoric_specific_heat_at_298_K_J_per_g_K": 0.425, "mean_on_site_force_constant_N_per_m": {"K": 39, "Sn": 241, "O": 140}, "rms_displacement_along_one_axis_at_298_K_Å": {"K": 0.13, "Sn": 0.103, "O": 0.14}, "rms_displacement_along_one_axis_at_0_K_Å": {"K": 0.061, "Sn": 0.038, "O": 0.072}}, "ground_state": {"method": "r²SCAN", "program": "dft", "energy_above_hull_meV_per_atom": 0, "magnetic_order": "none"}, "notes_on_the_results": {"notes": ["The zone's boundary is listed only where a wave doubles the cell. The softest mode there has 67% of its kinetic energy on Sn, 18% on K and 15% on O, and moves the atoms mostly across the wavevector. O moves furthest."]}, "run_times": {"this_property": ["r²SCAN single point (14 atoms, 128 k-points): 19 s on 4 vCPUs (AMD EPYC).", "r²SCAN single point, 33 runs: from 13 s (14 atoms, 128 k-points) to 32 s (28 atoms, 64 k-points) on 16 vCPUs (AMD EPYC), summing to 13 min.", "r²SCAN DFPT permittivity and Born charges with their ground state (14 atoms, 4×4×4 k-mesh, further k-points of its own for the field's response): 19 s on 16 vCPUs (AMD EPYC).", "phonopy, phonon spectrum and thermal properties from given force constants (14 atoms): 2 s on 4 vCPUs (AMD EPYC).", "phonopy, phonon density of states from given force constants (14 atoms): 2 s on 4 vCPUs (AMD EPYC).", "phonopy, phonon dispersion from given force constants (14 atoms): 2 s on 4 vCPUs (AMD EPYC).", "Together these used 3.6 vCPU-hours."]}}